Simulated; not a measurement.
{"formula": "CsSrHgF6", "space_group": "Imma", "property": "effective masses", "method": {"name": "r²SCAN without spin–orbit coupling or phonons, as the bare bands' conductivity masses, averaged over each edge's carriers at 300 K", "program": "The DFT code and BoltzTraP2 26.3.1"}, "notes": ["A carrier's mass is the harmonic mean over directions.", "The distance to the next band is the least at one k-point, among the states within 0.1 eV of the edge.", "Spin–orbit coupling on its heavy atoms can change the masses markedly.", "The moments are held in their order, which a real crystal may have lost at 300 K. Another order, even of nearly the same energy, can halve or double a heavy mass.", "Values are capped at 50 mₑ. A heavier mass is only rough, and the interpolation's noise can make it far too light.", "Coordinates of k are in the reciprocal axes of the conventional cell.", "The remaining notes are on the crystal's structure and ground state.", "r²SCAN can choose the wrong magnetic order, or give one to a crystal that really has none."], "caution": "Some of these results are doubtful; see the notes after them.", "values": {"electron_mass_mₑ": 16, "electron_masses_by_direction_mₑ": {"along c": 7.6, "along a": 25, "along b": "over 50"}, "electron_density_of_states_mass_mₑ": 14, "effective_density_of_conduction_states_at_300_K_per_cm3": 1.3e+21, "conduction_bottom_at": "zone-boundary point k = (0, 0.5, 0.5)", "distance_to_the_next_conduction_band_of_its_spin_eV": 3.51, "hole_mass_mₑ": 13, "hole_masses_by_direction_mₑ": {"along a": 8.9, "along c": 8.9, "along b": "over 50"}, "hole_density_of_states_mass_mₑ": 19, "effective_density_of_valence_states_at_300_K_per_cm3": 2e+21, "valence_top_at": "zone-boundary point k = (0.5, 0, 0.5)", "distance_to_the_next_valence_band_of_its_spin_eV": 0.04}, "structure": {"cell": {"a": 7.882, "b": 8.242, "c": 10.825}, "sites": [["Cs", "4e", 0, 0.25, 0.6475], ["Sr", "4c", 0.25, 0.25, 0.25], ["Hg", "4a", 0, 0, 0], ["F", "4e", 0, 0.25, 0.1084], ["F", "4e", 0, 0.25, 0.3751], ["F", "16j", 0.1857, 0.0289, 0.8649]], "relaxed_in": "r²SCAN", "starting_structure": "a calculated one from the Alexandria database"}, "ground_state": {"method": "r²SCAN", "program": "dft", "energy_above_hull_meV_per_atom": 39, "magnetic_order": "antiferromagnetic"}, "notes_on_the_results": {"notes": ["Electrons, whose edge lies at the zone-boundary point k = (0, 0.5, 0.5): 7.60 mₑ along c, 25.1 along a and 86 along b, with a harmonic mean of 16.4. Their density-of-states mass, with all bands and valleys, is 13.8 mₑ. At the edge's own wavevector, the next band of its spin lies 4.40 eV higher. Among the states within 0.1 eV of the edge, that vertical distance falls to about 3.51 eV.", "The valence band comes within 0.02 eV of its top at the zone-boundary point k = (0, 0.5, 0.5) too.", "Holes, whose edge lies at the zone-boundary point k = (0.5, 0, 0.5): 8.89 mₑ along a, 8.93 along c and 130 along b, with a harmonic mean of 12.9. Their band comes within 0.02 eV of that edge at the zone-boundary point k = (0, 0.5, 0.5), where the gap counts as direct. Their density-of-states mass, with all bands and valleys, is 18.5 mₑ. At the edge's own wavevector, the next band of its spin lies 0.23 eV lower. Among the states within 0.1 eV of the edge, that vertical distance falls to about 0.04 eV.", "HSE06 puts a band edge in another valley, so the masses may differ from these.", "The gap of these bands, 0.97 eV, is well under HSE06's, 2.25, so their edges may be other states than the real ones, or have other shapes.", "The remaining notes are on the crystal's structure and ground state.", "At its size, the gap in r²SCAN is typically 20 to 40% too narrow, by our tests, and can be under half the real one."], "on_the_method": {"known_error": "We have no test on magnets or on bands as narrow as its electrons' and holes', whose masses depend strongly on the functional, and whose real carriers often hop as small polarons."}}, "run_times": {"this_property": ["r²SCAN single point with band energies, 6 runs (18 atoms, 5×5×5 k-mesh, spin-polarised): from 37 s (bands at 45 k-points) to 86 s (bands at 320 k-points) on 16 vCPUs (Intel Xeon), summing to 5.8 min.", "BoltzTraP2, band interpolation and Boltzmann transport (18 atoms, 10 bands, 505 irreducible k-points): 7 s on 4 vCPUs (AMD EPYC).", "Together these used 93 vCPU-minutes."]}}